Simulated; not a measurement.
{"material": "amorphous C₇₈B₉Si₈N₅ at 3.133 g/cm³", "nominal_atomic_percent": {"B": 9.0, "C": 78.0, "N": 5.0, "Si": 8.0}, "how_its_cells_were_made": "Learned potentials (NEPs) cooled 6 melts of about 100 atoms (starting temperature 4800 to 5700 K) at 10 to 48 K/ps, at the stated density. Of several coolings of each, the amorphous one of lowest energy was annealed by the learned potential PET-MAD. The amorphous ones were 6 from NEP89. VASP, in r²SCAN+rVV10 without spin, then relaxed each glass's atoms at 0 K. Springs hindered gas molecules from forming while it was hot. The density is an input. So fast a quench leaves far more dangling bonds than a real film has, and the composition may really crystallise or unmix.", "cell": "Number 1 of 6. One cell's values scatter about the glass's.", "atoms_in_the_cell": {"B": 9, "C": 78, "N": 5, "Si": 8}, "structure": {"method": "A learned potential's quench, last relaxed in r²SCAN+rVV10 by our DFT code.", "cubic_cell_side_angstrom": 8.897, "positions_angstrom": {"B": [[2.0, 4.12, 5.53], [1.29, 5.03, 1.0], [7.65, 6.68, 7.04], [2.64, 3.5, 7.79], [7.98, 3.11, 5.15], [4.05, 7.46, 6.01], [5.18, 2.92, 2.56], [3.96, 8.68, 0.93], [7.46, 7.7, 4.69]], "C": [[2.55, 6.81, 1.79], [0.13, 2.58, 7.42], [6.29, 7.99, 7.23], [7.92, 0.61, 6.41], [6.47, 4.05, 7.16], [7.01, 8.41, 8.52], [3.9, 4.6, 1.43], [2.41, 0.2, 2.79], [4.22, 3.73, 0.24], [1.67, 7.12, 5.24], [3.6, 4.08, 2.82], [6.2, 8.65, 4.84], [0.51, 6.26, 0.21], [7.87, 5.99, 8.61], [3.44, 8.04, 2.22], [6.29, 3.95, 1.81], [7.96, 1.33, 3.28], [7.94, 2.15, 6.53], [6.36, 2.24, 8.74], [0.1, 7.49, 7.13], [8.42, 1.57, 1.84], [8.36, 8.74, 7.79], [3.36, 5.35, 3.68], [0.21, 8.15, 2.0], [3.37, 5.81, 8.36], [0.26, 0.65, 4.08], [4.73, 8.23, 4.63], [8.64, 8.73, 5.26], [3.34, 0.01, 6.36], [7.41, 2.69, 3.77], [4.62, 4.77, 5.66], [2.57, 3.12, 3.09], [1.43, 1.58, 4.55], [0.7, 3.66, 0.56], [1.54, 4.54, 7.13], [4.99, 4.4, 6.94], [6.44, 0.26, 6.24], [0.56, 0.42, 8.67], [3.21, 5.11, 5.19], [1.02, 8.48, 3.22], [0.11, 0.49, 1.2], [3.99, 4.47, 7.99], [1.59, 7.23, 3.93], [8.35, 3.04, 1.41], [6.92, 6.97, 0.47], [4.72, 7.83, 3.15], [2.85, 5.58, 0.88], [4.58, 1.83, 1.52], [0.19, 3.96, 7.97], [6.45, 0.73, 3.6], [6.58, 2.49, 7.24], [3.73, 0.48, 4.95], [5.88, 8.7, 2.53], [5.04, 7.32, 7.25], [2.66, 0.79, 4.1], [0.85, 1.79, 8.33], [0.94, 5.63, 2.46], [5.36, 5.26, 1.58], [0.86, 8.05, 6.0], [6.42, 0.75, 0.31], [5.58, 6.33, 0.52], [2.79, 6.42, 5.94], [1.78, 2.63, 0.21], [2.21, 6.18, 3.1], [1.82, 3.05, 4.27], [4.63, 6.64, 8.43], [5.64, 1.49, 6.64], [4.8, 2.41, 0.16], [1.23, 6.98, 8.01], [7.61, 3.77, 2.64], [1.91, 8.89, 6.76], [5.38, 0.52, 1.31], [0.89, 6.91, 1.51], [1.83, 8.48, 8.24], [7.09, 3.4, 0.58], [5.91, 2.22, 3.79], [2.23, 6.02, 7.34], [7.53, 4.45, 8.35]], "N": [[5.64, 5.23, 4.84], [3.1, 2.47, 6.77], [7.42, 6.63, 3.64], [3.09, 0.15, 8.8], [8.43, 4.49, 5.1]], "Si": [[1.61, 1.74, 6.36], [4.05, 1.19, 7.62], [4.68, 2.2, 5.28], [7.34, 7.58, 2.18], [8.44, 5.16, 3.48], [2.66, 1.81, 1.73], [5.08, 6.02, 3.37], [7.09, 5.23, 5.86]]}}, "density": {"method": "It's an input.", "g_per_cm3": 3.13}, "pressure": {"method": "The static pressure at that density, in r²SCAN+rVV10 by our DFT code.", "known_error": "It was within 1.5 GPa of VASP's in 19 films. It depends on the quench, and isn't a prediction of a deposited film's stress.", "gpa": 4.4}, "thermal_conductivity": {"method": "Calculated by the harmonic theory of Allen and Feldman, in r²SCAN+rVV10 without spin, by our plane-wave PAW DFT code. That relaxed the cell's atoms again at its volume, to 0.003 eV/Å, and found its force constants by perturbation theory, at 500 eV and the k-point (¼, ¼, ¼). They were interpolated to 4×4×4 wavevectors, with the long-ranged forces of the Born charges. A mode's diffusivity sums its couplings to the others by the heat flux, and we gave that sum's delta function a Gaussian's standard deviation of 2.7 meV, which is four spacings of the lower half of the modes. The modes have Bose–Einstein statistics, and the structure is frozen at every temperature. Anharmonicity, the long free paths of sound waves, any electrons' heat and a film's interfaces are left out.", "known_error": "It failed its check, and can read far too low. For 17 films of silicon nitride, silicon and carbon at room temperature, it gave a median 0.7 of the measured value, and 0.4 to 1.0 for eight in ten. It told them apart no better than one constant does. Hydrogenated silicon came out at a third of the measured value, and a bulk diamond-like carbon at under a tenth. Three carbon films read 0.8 to 1.5 at room temperature, and 0.4 to 0.9 at 100 K.", "cautions": ["Some of these results are doubtful; see the notes after them."], "at_300_k_w_per_m_k": 1.77, "along_x_y_and_z_at_300_k_w_per_m_k": [1.67, 1.68, 1.97], "by_temperature_w_per_m_k": {"100 K": 0.408, "150 K": 0.774, "200 K": 1.15, "250 K": 1.49, "300 K": 1.77, "400 K": 2.2, "500 K": 2.48, "600 K": 2.66}, "notes_on_the_results": {"cautions": ["In this cell, halving or doubling the Gaussian changes the value at 300 K by 12%.", "In this cell, halving or doubling the Gaussian changes the value at 100 K by 38%."]}}, "dielectric_response": {"method": "Perturbation theory in r²SCAN+rVV10 by our DFT code, on a shifted 2×2×2 mesh, with the ions' part from the harmonic modes at Γ. One soft mode can dominate that part in a cell.", "known_error": "These weren't checked against measurements, and defect levels in a quenched cell's gap can inflate them. In 16 cells the electronic constant was a median 7% above that of a method in VASP, and the static one 11%.", "electronic_dielectric_constant": 9.44, "static_dielectric_constant": 12.6, "mean_born_charges_e": {"B": 1.17, "C": -0.27, "N": -2.71, "Si": 2.98}}, "run_times": ["r²SCAN+rVV10 relaxation, perturbation theory with a field and Allen–Feldman sums in our DFT code (100 atoms): 399 s on 16 vCPUs (AMD EPYC)."]}